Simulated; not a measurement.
{"formula": "Ba3ScBi3", "space_group": "P2_1/c", "property": "band gap under pressure", "method": {"name": "r²SCAN+rVV10, from cells of slightly less and more volume with the shape and atoms relaxed, at 0 K", "program": "dft", "known_error": "In our tests of r²SCAN on nine mostly stiff crystals without moments, the gap's dE/d ln V was on average 1.0 eV from the measured one and its dE/dP 7 meV per GPa, though a soft crystal's error per GPa can be many times that."}, "notes": ["The slopes leave out spin–orbit coupling, which can change them.", "The remaining notes are on the crystal's structure and ground state.", "Without spin–orbit coupling, the gap in r²SCAN+rVV10 of a compound of Pb, Bi or Po can be far wider than the real one, as it is in PbTe and Bi₂Te₃.", "With spin–orbit coupling a gap in r²SCAN+rVV10 is usually too narrow, so it needn't be nearer the real one than the gap without."], "caution": "Some of these results are doubtful; see the notes after them.", "structure": {"cell": {"a": 9.885, "b": 8.745, "c": 13.877, "beta": 99.38}, "sites": [["Ba", "4e", 0.0954, 0.2365, 0.0834], ["Ba", "4e", 0.2171, 0.7378, 0.2239], ["Ba", "4e", 0.4024, 0.1798, 0.8819], ["Sc", "4e", 0.3231, 0.5803, 0.9624], ["Bi", "4e", 0.1034, 0.0746, 0.3406], ["Bi", "4e", 0.2458, 0.6091, 0.4938], ["Bi", "4e", 0.4373, 0.0807, 0.6401]], "relaxed_in": "r²SCAN+rVV10", "starting_structure": "a guess, made by putting other elements into another crystal's structure, and relaxing or resizing it with learned potentials"}, "values": {"gap_slope_with_pressure_meV_per_GPa": -35.2, "gap_slope_with_log_volume_eV": 1.0, "least_direct_gap_slope_with_log_volume_eV": 0.94, "hydrostatic_bulk_modulus_GPa": 28.5}, "ground_state": {"method": "r²SCAN+rVV10", "program": "dft", "energy_above_hull_meV_per_atom": 0, "band_gap_eV": 1.2, "band_gap_with_spin_orbit_eV": 0.99, "magnetic_order": "none"}, "notes_on_the_results": {"notes": ["With 2% less and more volume (steps of 0.02 in ln V), and the shape and atoms relaxed, the pressure changes by +0.59 and −0.54 GPa, which is a bulk modulus of 28.5 GPa. Each 1% of volume changes a by 0.29%, b by 0.39% and c by 0.30%, and the angles too.", "The r²SCAN+rVV10 gap changes by −21 meV when squeezed and by +20 meV when stretched, so dE/d ln V is 1.00 eV and dE/dP is −35.2 meV per GPa.", "The least direct gap changes by −19 meV when squeezed and by +18 meV when stretched, so its dE/d ln V is 0.94 eV and its dE/dP is −32.9 meV per GPa.", "A slope of under 1 eV in the volume is within the method's error, so even its sign is unsure.", "The remaining notes are on the crystal's structure and ground state.", "The ground state's band edges weren't searched for again with spin–orbit coupling, so its gap with that may be too wide."]}, "run_times": {"this_property": ["r²SCAN+rVV10 relaxation in a fixed cell, 7 runs (28 atoms, 36 k-points): from 39 s (3 steps) to 83 s (4 steps) on 16 vCPUs, summing to 6.6 min.", "r²SCAN+rVV10 single point with band energies, 3 runs (28 atoms, 8 k-points, bands at 36 k-points): 23 to 60 s each on 16 vCPUs, summing to 2.1 min.", "Together these used 2.3 vCPU-hours."]}}